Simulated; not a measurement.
{"formula": "NaSbS2", "space_group": "C2/c", "property": "relaxed structure and ground state", "method": {"name": "r²SCAN", "program": "VASP 6.6.1", "in_general": "The crystal is relaxed with density functional theory in VASP, a plane-wave PAW code, using r²SCAN, a meta-GGA functional, with spin. DFT starts from a learned potential's guess (PET-MAD or PET-OMat) where that lies near the starting structure, and from the starting structure too where the guess goes far. A few collinear magnetic orders are tried wherever a moment survives, and the relaxation keeps the starting symmetry unless such an order lowers it. All this is at 0 K, for perfectly ordered crystals, without zero-point energy, spin–orbit coupling, a Hubbard U or long-range dispersion forces. VASP gives the energies, forces and stresses, and our own optimiser moves the atoms and the cell, with the stress corrected for the finite cutoff.", "caveats": ["It was published in P-1, but has C2/c within 0.1 Å."]}, "structure": {"cell": {"a": 8.279, "b": 8.312, "c": 6.862, "beta": 124.65}, "sites": [["Na", "4e", 0, 0.1342, 0.25], ["Sb", "4e", 0, 0.6019, 0.25], ["S", "8f", 0.2217, 0.4112, 0.2412]], "relaxed_in": "r²SCAN", "starting_structure": "a measured one from the Crystallography Open Database", "before_relaxation": {"space_group": "P-1", "cell": {"a": 5.825, "b": 5.828, "c": 6.833, "alpha": 113.46, "beta": 113.48, "gamma": 90.07}, "sites": [["Na", "2i", 0.1338, 0.3684, 0.2495], ["Sb", "2i", 0.3972, 0.1027, 0.75], ["S", "2i", 0.1907, 0.8681, 0.2594], ["S", "2i", 0.3681, 0.6909, 0.7601]]}}, "values": {"volume_Å3_per_atom": 24.27, "density_g_per_cm3": 3.57, "formation_energy_eV_per_atom": -0.813, "cohesive_energy_eV_per_atom": 3.18, "band_gap_eV": 1.19, "least_direct_gap_eV": 1.23, "magnetic_order": "none"}, "measured": ["Measured at an unlisted temperature, in space group P-1: a = 5.825 Å, b = 5.828 Å, c = 6.833 Å, α = 113.46°, β = 113.48° and γ = 90.07° (Zhurnal Strukturnoi Khimii 20, 148, 1979; COD 1530128). The relaxed volume is 1.4% larger. The relaxed crystal is more symmetric than the measured one: its cell's shape differs by strains of up to 0.6%, and its atoms are displaced by up to 0.02 Å."], "notes_on_the_results": {"notes": ["Relaxed NaSbS₂: space group C2/c, 8 atoms in the primitive cell, 24.27 Å³ per atom, 3.57 g/cm³", "The crystal began in space group P-1 with 8 atoms in the primitive cell, and ended within 0.03 Å of this higher symmetry.", "Neighbours: Na has 6 S (2 at 2.91, 2 at 2.93 and 2 at 2.97 Å) [NaS₆ octahedron, angles 78 to 102°]. Sb has 4 S (2 at 2.45 and 2 at 2.78 Å, the nearest two 99° apart) [SbS₄, with angles of 86, 91, 99 and 176°]. S has 2 Sb at 2.45 and 2.78 Å and 3 Na (1 at 2.91, 1 at 2.93 and 1 at 2.97 Å). The shortest Sb–Sb distance is 3.83 Å and Na–Sb 3.89 Å.", "Formation energy: −0.813 eV per atom, from bcc Na (space group Im-3m), rhombohedral Sb (space group R-3m) and orthorhombic S₈ (space group Fddd).", "Magnetism: no moments survive from a start with parallel spins.", "Band gap (r²SCAN): 1.19 eV, indirect, from the zone-boundary point k = (0, 1, 0) to a point near k = (0.95, 0, −0.56). The least direct gap is 1.23 eV, at the zone-boundary point k = (0, 1, 0). Here k is in the reciprocal axes of the conventional cell."]}, "run_times": {"this_calculation": ["VASP, r²SCAN single point (8 atoms, 36 k-points, spin-polarised, light settings): 3.9 min on 4 vCPUs (AMD EPYC).", "The learned potential PET-OMat, finite-difference Hessian to precondition DFT's relaxation, 2 runs (8 atoms): 9 to 11 s each on 4 vCPUs (AMD EPYC).", "VASP, r²SCAN relaxation, 2 runs (8 atoms): 4.4 min (36 k-points, 4 steps) and 6.4 min (120 k-points, 3 steps) on 16 vCPUs (AMD EPYC).", "VASP, r²SCAN single point with band energies (8 atoms, 4×4×4 k-mesh, bands at 320 k-points): 7.6 min on 16 vCPUs (AMD EPYC).", "Together these used 5.2 vCPU-hours."]}}